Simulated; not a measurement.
{"formula": "CsRbNpO4", "space_group": "I4mm", "property": "effective masses", "method": {"name": "r²SCAN without spin–orbit coupling or phonons, as the bare bands' conductivity masses, averaged over each edge's carriers at 300 K", "program": "The DFT code and BoltzTraP2 26.3.1"}, "notes": ["A carrier's mass is the harmonic mean over directions.", "The distance to the next band is the least at one k-point, among the states within 0.1 eV of the edge.", "The masses are averaged over magnetic domains.", "The moments are held in their order, which a real crystal may have lost at 300 K. Another order, even of nearly the same energy, can halve or double a heavy mass.", "Values are capped at 50 mₑ. A heavier mass is only rough, and the interpolation's noise can make it far too light.", "In reality an actinide's 5f bands are much changed by spin–orbit coupling and by correlation, which are left out, so the figures for any edge that is made of them are only a rough guide.", "The remaining notes are on the crystal's structure and ground state.", "A partly filled 5f shell has several states in r²SCAN, and a calculation can end in one that is up to 0.1 eV per atom above the lowest, with another gap and another ranking of the magnetic orders.", "The ground state's moments on neptunium are the spins alone, without the orbital moments that spin–orbit coupling brings. The real moments on neptunium, and their order, may be quite different, or they may vanish.", "r²SCAN puts the filled 5f levels of neptunium too high and the empty ones too low, so the real gap may be much wider than r²SCAN's, as it was by 1.5 to 2 eV in our tests of three dioxides.", "With spin–orbit coupling a gap in r²SCAN is usually too narrow, so it needn't be nearer the real one than the gap without.", "r²SCAN can choose the wrong magnetic order, or give one to a crystal that really has none."], "caution": "Some of these results are doubtful; see the notes after them.", "structure": {"cell": {"a": 4.354, "c": 14.531}, "sites": [["Cs", "2a", 0, 0, 0], ["Rb", "2a", 0, 0, 0.3046], ["Np", "2a", 0, 0, 0.6596], ["O", "2a", 0, 0, 0.5287], ["O", "2a", 0, 0, 0.7905], ["O", "4b", 0, 0.5, 0.1606]], "relaxed_in": "r²SCAN", "starting_structure": "a calculated one from the Alexandria database"}, "values": {"electron_mass_mₑ": 2.3, "electron_masses_by_direction_mₑ": {"in the ab plane": 1.5, "along c": "over 50"}, "electron_density_of_states_mass_mₑ": 7.1, "effective_density_of_conduction_states_at_300_K_per_cm3": 4.8e+20, "distance_to_the_next_conduction_band_of_its_spin_eV": 0.0, "hole_mass_mₑ": "over 50", "hole_masses_by_direction_mₑ": {"in the ab plane": "over 50", "along c": "over 50"}, "hole_density_of_states_mass_mₑ": 41, "effective_density_of_valence_states_at_300_K_per_cm3": 6.7e+21, "distance_to_the_next_valence_band_of_its_spin_eV": 0.35}, "ground_state": {"method": "r²SCAN", "program": "dft", "energy_above_hull_meV_per_atom": 5, "magnetic_order": "antiferromagnetic"}, "notes_on_the_results": {"notes": ["Electrons: 1.53 mₑ in the ab plane and 2100 along c, with a harmonic mean of 2.29. Their density-of-states mass, with all bands and valleys, is 7.10 mₑ. At the edge's own wavevector, the next band of its spin lies 0.01 eV higher. Among the states within 0.1 eV of the edge, that vertical distance falls to zero.", "Holes: 9300 mₑ in the ab plane and 49000 along c, with a harmonic mean of 13000. Their density-of-states mass, with all bands and valleys, is 41.4 mₑ. At the edge's own wavevector, the next band of its spin lies 0.94 eV lower. Among the states within 0.1 eV of the edge, that vertical distance falls to about 0.35 eV.", "The gap of these bands, 1.66 eV, is well under HSE06's, 3.39, so their edges may be other states than the real ones, or have other shapes.", "The magnetic cell is twice as large as the crystal's primitive cell. That folds the bands, so the next band can be the same one, brought from another wavevector."], "on_the_method": {"known_error": "We have no test on magnets or on bands as narrow as its holes', whose masses depend strongly on the functional, and whose real carriers often hop as small polarons."}}, "run_times": {"this_property": ["r²SCAN single point with band energies, 6 runs (14 atoms, 144 k-points, spin-polarised): from 51 s (bands at 42 k-points) to 3.8 min (bands at 320 k-points) on 16 vCPUs (Intel Xeon), summing to 13 min.", "BoltzTraP2, band interpolation and Boltzmann transport (14 atoms, 10 bands, 412 irreducible k-points): 6 s on 4 vCPUs (AMD EPYC).", "Together these used 3.6 vCPU-hours."]}}